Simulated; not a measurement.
{"formula": "KCoF3", "space_group": "Pm-3m", "property": "the optical frequencies, with the atoms that move in each", "method": {"name": "lattice dynamics at Γ, starting from the crystal as relaxed in BEEF-vdW", "program": "VASP 6.6.1", "run_in": "BEEF-vdW", "as_run": ["VASP calculated the vibrations at Γ from displacements in BEEF-vdW, for the relaxed crystal, in its magnetic order and averaged over that order's domains."], "in_general": "The harmonic frequencies at the zone centre of the primitive cell are calculated in the ground state's own method and magnetic order, for a metal or an insulator. They leave out the longitudinal shift, anharmonicity and the rest of the zone, so they can't show that a crystal is stable. Against 15 or more crystals' measurements, r²SCAN's and HSE06's highest frequency was typically 2 or 3% off, more if soft. Our DFT code gives the force constants, or VASP the forces on displaced atoms, from which our own scripts take them. The scripts impose the crystal's symmetry and the acoustic sum rule, and find the modes."}, "notes": ["VASP calculated the vibrations at Γ from displacements in BEEF-vdW, for the relaxed crystal, in its magnetic order and averaged over that order's domains."], "values": {"lowest_optical_vibration_at_Γ_in_cm⁻¹": 127, "highest_vibration_at_Γ_without_the_longitudinal_shift_in_cm⁻¹": 355}, "structure": {"cell": {"a": 4.167}, "sites": [["K", "1a", 0, 0, 0], ["Co", "1b", 0.5, 0.5, 0.5], ["F", "3c", 0, 0.5, 0.5]], "relaxed_in": "BEEF-vdW", "starting_structure": "a measured one from the Crystallography Open Database"}, "notes_on_the_results": {"notes": ["Optical vibrations at Γ in cm⁻¹, each with the element that has the largest share of its kinetic energy: 127 (×3, 75% K), 165 (×3, 100% F), 206 (×3, 61% F), 355 (×3, 90% F). In a polar crystal these are the transverse frequencies.", "Each element's frequency in cm⁻¹, if one of its atoms moved in every primitive cell, all in step, with the other atoms held, as a root mean square over sites and directions: K 110, Co 177 and F 237. The root mean square of all the frequencies at Γ, with the three acoustic ones as zero, is 206 cm⁻¹."]}, "run_times": {"this_calculation": ["VASP, BEEF-vdW forces in one displaced cell for Γ phonons, 4 runs (10 atoms, 196 k-points, spin-polarised): 4.9 to 10 min each on 16 vCPUs, summing to 30 min."]}}